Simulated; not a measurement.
{"formula": "SrSn2O3", "space_group": "Pcca", "property": "shifts of the vibrations at Γ with pressure", "method": {"name": "harmonic modes at Γ, from force constants by displacements in r²SCAN+rVV10, in cells with 2% less and more volume, with the shape and atoms relaxed", "program": "The DFT code, with our own scripts for the modes and their slopes", "known_error": "In our tests on 14 insulators without moments, half of 62 measured slopes, all under 10 cm⁻¹ per GPa, were met within 0.4, and nine in ten within 1.1."}, "notes": ["A Grüneisen parameter is −d ln ν/d ln V, and a slope is that times the frequency over the bulk modulus, both at zero pressure and 0 K.", "Under 50 cm⁻¹ neither a Grüneisen parameter nor a slope counts as a value, since a small error in the forces can change them much.", "In our tests, two codes' Grüneisen parameters differed by up to 0.15 for lines above 170 cm⁻¹, and mostly by up to 0.4 for those from 90 to 150, and none under 90 was compared. For a line near 90 cm⁻¹ that pressure softens fast, they were −5.9 and −4.4.", "Polar modes are taken at their transverse frequencies.", "Wavevectors q are in the reciprocal axes of the conventional cell.", "The values leave out spin–orbit coupling.", "The remaining notes are on the crystal's structure and ground state.", "The gap in r²SCAN+rVV10 is typically 20 to 30% too narrow, by our tests."], "caution": "Some of these results are doubtful; see the notes after them.", "structure": {"cell": {"a": 5.686, "b": 9.64, "c": 9.831}, "sites": [["Sr", "4d", 0.25, 0, 0.1241], ["Sn", "8f", 0.1326, 0.2878, 0.4097], ["O", "4c", 0, 0.164, 0.25], ["O", "8f", 0.0722, 0.1637, 0.9511]], "relaxed_in": "r²SCAN+rVV10", "starting_structure": "a calculated one from the Open Quantum Materials Database"}, "values": {"highest_mode_slope_cm-1_per_GPa": 7.4, "highest_mode_gruneisen_parameter": 0.2, "least_gruneisen_parameter_of_modes_from_50_cm-1": -0.5, "modes": [{"frequency_cm-1": 11, "symmetry": "B3u", "allowed_in": "infrared", "gruneisen_parameter": null, "slope_cm-1_per_GPa": null, "kinetic_energy_and_motion": "Sn 58%, Sr 29%"}, {"frequency_cm-1": 38, "symmetry": "B3g", "allowed_in": "Raman", "gruneisen_parameter": null, "slope_cm-1_per_GPa": null, "kinetic_energy_and_motion": "Sn 83%"}, {"frequency_cm-1": 58, "symmetry": "B1g", "allowed_in": "Raman", "gruneisen_parameter": 0.3, "slope_cm-1_per_GPa": 1.0, "kinetic_energy_and_motion": "Sn 82%"}, {"frequency_cm-1": 61, "symmetry": "B2u", "allowed_in": "infrared", "gruneisen_parameter": 0.0, "slope_cm-1_per_GPa": 0.0, "kinetic_energy_and_motion": "Sn 81%"}, {"frequency_cm-1": 71, "symmetry": "B2g", "allowed_in": "Raman", "gruneisen_parameter": 0.1, "slope_cm-1_per_GPa": 0.4, "kinetic_energy_and_motion": "Sn 69%, Sr 21%"}, {"frequency_cm-1": 76, "symmetry": "Ag", "allowed_in": "Raman", "gruneisen_parameter": 0.4, "slope_cm-1_per_GPa": 1.9, "kinetic_energy_and_motion": "Sn 91%"}, {"frequency_cm-1": 86, "symmetry": "Au", "allowed_in": "neither Raman nor infrared", "gruneisen_parameter": 0.2, "slope_cm-1_per_GPa": 1.3, "kinetic_energy_and_motion": "Sr 44%, Sn 44%"}, {"frequency_cm-1": 93, "symmetry": "B1g", "allowed_in": "Raman", "gruneisen_parameter": 0.6, "slope_cm-1_per_GPa": 3.5, "kinetic_energy_and_motion": "Sn 67%, Sr 22%"}, {"frequency_cm-1": 95, "symmetry": "B1u", "allowed_in": "infrared", "gruneisen_parameter": -0.5, "slope_cm-1_per_GPa": -3.1, "kinetic_energy_and_motion": "Sr 61%, Sn 28%"}, {"frequency_cm-1": 96, "symmetry": "Ag", "allowed_in": "Raman", "gruneisen_parameter": -0.5, "slope_cm-1_per_GPa": -3.2, "kinetic_energy_and_motion": "Sn 64%, Sr 26%"}, {"frequency_cm-1": 103, "symmetry": "B2g", "allowed_in": "Raman", "gruneisen_parameter": -0.1, "slope_cm-1_per_GPa": -0.7, "kinetic_energy_and_motion": "Sn 79%"}, {"frequency_cm-1": 104, "symmetry": "Au", "allowed_in": "neither Raman nor infrared", "gruneisen_parameter": 0.2, "slope_cm-1_per_GPa": 1.2, "kinetic_energy_and_motion": "Sn 89%"}, {"frequency_cm-1": 106, "symmetry": "B3g", "allowed_in": "Raman", "gruneisen_parameter": 0.1, "slope_cm-1_per_GPa": 0.8, "kinetic_energy_and_motion": "Sn 58%, Sr 32%"}, {"frequency_cm-1": 108, "symmetry": "B3u", "allowed_in": "infrared", "gruneisen_parameter": 0.1, "slope_cm-1_per_GPa": 0.8, "kinetic_energy_and_motion": "Sn 86%"}, {"frequency_cm-1": 109, "symmetry": "B1g", "allowed_in": "Raman", "gruneisen_parameter": 0.0, "slope_cm-1_per_GPa": -0.1, "kinetic_energy_and_motion": "Sn 91%"}, {"frequency_cm-1": 111, "symmetry": "B2u", "allowed_in": "infrared", "gruneisen_parameter": -0.3, "slope_cm-1_per_GPa": -2.4, "kinetic_energy_and_motion": "Sn 67%, Sr 24%"}, {"frequency_cm-1": 122, "symmetry": "B3u", "allowed_in": "infrared", "gruneisen_parameter": 0.0, "slope_cm-1_per_GPa": -0.3, "kinetic_energy_and_motion": "Sr 59%, Sn 38%"}, {"frequency_cm-1": 122, "symmetry": "Ag", "allowed_in": "Raman", "gruneisen_parameter": 0.8, "slope_cm-1_per_GPa": 6.4, "kinetic_energy_and_motion": "Sn 86%"}, {"frequency_cm-1": 127, "symmetry": "B3g", "allowed_in": "Raman", "gruneisen_parameter": 0.1, "slope_cm-1_per_GPa": 0.9, "kinetic_energy_and_motion": "Sr 74%, Sn 24%"}, {"frequency_cm-1": 132, "symmetry": "B1u", "allowed_in": "infrared", "gruneisen_parameter": 0.1, "slope_cm-1_per_GPa": 0.6, "kinetic_energy_and_motion": "Sn 86%"}, {"frequency_cm-1": 144, "symmetry": "B3g", "allowed_in": "Raman", "gruneisen_parameter": 0.0, "slope_cm-1_per_GPa": 0.2, "kinetic_energy_and_motion": "Sn 83%"}, {"frequency_cm-1": 144, "symmetry": "B2g", "allowed_in": "Raman", "gruneisen_parameter": 0.2, "slope_cm-1_per_GPa": 1.5, "kinetic_energy_and_motion": "Sn 88%"}, {"frequency_cm-1": 146, "symmetry": "B1g", "allowed_in": "Raman", "gruneisen_parameter": 0.0, "slope_cm-1_per_GPa": 0.1, "kinetic_energy_and_motion": "Sr 57%, Sn 33%"}, {"frequency_cm-1": 146, "symmetry": "B1u", "allowed_in": "infrared", "gruneisen_parameter": 0.2, "slope_cm-1_per_GPa": 1.6, "kinetic_energy_and_motion": "Sn 96%"}, {"frequency_cm-1": 146, "symmetry": "Au", "allowed_in": "neither Raman nor infrared", "gruneisen_parameter": 0.2, "slope_cm-1_per_GPa": 2.3, "kinetic_energy_and_motion": "Sn 84%"}, {"frequency_cm-1": 152, "symmetry": "B2g", "allowed_in": "Raman", "gruneisen_parameter": 0.1, "slope_cm-1_per_GPa": 1.5, "kinetic_energy_and_motion": "Sr 84%"}, {"frequency_cm-1": 158, "symmetry": "Au", "allowed_in": "neither Raman nor infrared", "gruneisen_parameter": 0.2, "slope_cm-1_per_GPa": 1.6, "kinetic_energy_and_motion": "Sn 54%, Sr 43%"}, {"frequency_cm-1": 160, "symmetry": "B2u", "allowed_in": "infrared", "gruneisen_parameter": 0.1, "slope_cm-1_per_GPa": 1.4, "kinetic_energy_and_motion": "Sr 63%, Sn 33%"}, {"frequency_cm-1": 172, "symmetry": "B3g", "allowed_in": "Raman", "gruneisen_parameter": 0.0, "slope_cm-1_per_GPa": 0.0, "kinetic_energy_and_motion": "Sr 64%, Sn 26%"}, {"frequency_cm-1": 175, "symmetry": "Ag", "allowed_in": "Raman", "gruneisen_parameter": 0.06, "slope_cm-1_per_GPa": 0.7, "kinetic_energy_and_motion": "Sr 67%, Sn 31%"}, {"frequency_cm-1": 182, "symmetry": "B3u", "allowed_in": "infrared", "gruneisen_parameter": 0.02, "slope_cm-1_per_GPa": 0.2, "kinetic_energy_and_motion": "Sr 70%, Sn 24%"}, {"frequency_cm-1": 215, "symmetry": "B2g", "allowed_in": "Raman", "gruneisen_parameter": 0.35, "slope_cm-1_per_GPa": 4.9, "kinetic_energy_and_motion": "Sr 78%, Sn 20%"}, {"frequency_cm-1": 226, "symmetry": "B2u", "allowed_in": "infrared", "gruneisen_parameter": 0.18, "slope_cm-1_per_GPa": 2.6, "kinetic_energy_and_motion": "Sr 72%, Sn 24%"}, {"frequency_cm-1": 266, "symmetry": "B1g", "allowed_in": "Raman", "gruneisen_parameter": 0.12, "slope_cm-1_per_GPa": 2.1, "kinetic_energy_and_motion": "O 91%"}, {"frequency_cm-1": 268, "symmetry": "B3u", "allowed_in": "infrared", "gruneisen_parameter": 0.06, "slope_cm-1_per_GPa": 1.1, "kinetic_energy_and_motion": "O 98%"}, {"frequency_cm-1": 269, "symmetry": "B1u", "allowed_in": "infrared", "gruneisen_parameter": 0.17, "slope_cm-1_per_GPa": 3.1, "kinetic_energy_and_motion": "O 88%"}, {"frequency_cm-1": 288, "symmetry": "B3g", "allowed_in": "Raman", "gruneisen_parameter": 0.08, "slope_cm-1_per_GPa": 1.6, "kinetic_energy_and_motion": "O 95%"}, {"frequency_cm-1": 290, "symmetry": "B2u", "allowed_in": "infrared", "gruneisen_parameter": 0.06, "slope_cm-1_per_GPa": 1.2, "kinetic_energy_and_motion": "O 93%"}, {"frequency_cm-1": 292, "symmetry": "Ag", "allowed_in": "Raman", "gruneisen_parameter": 0.13, "slope_cm-1_per_GPa": 2.5, "kinetic_energy_and_motion": "O 96%"}, {"frequency_cm-1": 310, "symmetry": "B3g", "allowed_in": "Raman", "gruneisen_parameter": 0.27, "slope_cm-1_per_GPa": 5.5, "kinetic_energy_and_motion": "O 87%"}, {"frequency_cm-1": 311, "symmetry": "B2g", "allowed_in": "Raman", "gruneisen_parameter": -0.1, "slope_cm-1_per_GPa": -2.0, "kinetic_energy_and_motion": "O 96%"}, {"frequency_cm-1": 312, "symmetry": "B3u", "allowed_in": "infrared", "gruneisen_parameter": 0.13, "slope_cm-1_per_GPa": 2.7, "kinetic_energy_and_motion": "O 84%"}, {"frequency_cm-1": 314, "symmetry": "Au", "allowed_in": "neither Raman nor infrared", "gruneisen_parameter": -0.1, "slope_cm-1_per_GPa": -2.0, "kinetic_energy_and_motion": "O 90%"}, {"frequency_cm-1": 324, "symmetry": "B1u", "allowed_in": "infrared", "gruneisen_parameter": 0.24, "slope_cm-1_per_GPa": 5.1, "kinetic_energy_and_motion": "O 90%; stretches Sn–O"}, {"frequency_cm-1": 329, "symmetry": "B1g", "allowed_in": "Raman", "gruneisen_parameter": 0.2, "slope_cm-1_per_GPa": 4.4, "kinetic_energy_and_motion": "O 91%"}, {"frequency_cm-1": 349, "symmetry": "B2u", "allowed_in": "infrared", "gruneisen_parameter": 0.23, "slope_cm-1_per_GPa": 5.3, "kinetic_energy_and_motion": "O 92%; stretches Sn–O"}, {"frequency_cm-1": 349, "symmetry": "Ag", "allowed_in": "Raman", "gruneisen_parameter": 0.37, "slope_cm-1_per_GPa": 8.4, "kinetic_energy_and_motion": "O 93%; stretches Sn–O"}, {"frequency_cm-1": 351, "symmetry": "B3u", "allowed_in": "infrared", "gruneisen_parameter": 0.35, "slope_cm-1_per_GPa": 8.0, "kinetic_energy_and_motion": "O 93%; stretches Sn–O"}, {"frequency_cm-1": 362, "symmetry": "B3g", "allowed_in": "Raman", "gruneisen_parameter": 0.15, "slope_cm-1_per_GPa": 3.5, "kinetic_energy_and_motion": "O 89%; stretches Sn–O"}, {"frequency_cm-1": 366, "symmetry": "B1g", "allowed_in": "Raman", "gruneisen_parameter": 0.38, "slope_cm-1_per_GPa": 9.2, "kinetic_energy_and_motion": "O 95%; stretches Sn–O"}, {"frequency_cm-1": 380, "symmetry": "B2g", "allowed_in": "Raman", "gruneisen_parameter": 0.15, "slope_cm-1_per_GPa": 3.8, "kinetic_energy_and_motion": "O 89%; stretches Sn–O"}, {"frequency_cm-1": 383, "symmetry": "B1u", "allowed_in": "infrared", "gruneisen_parameter": 0.21, "slope_cm-1_per_GPa": 5.4, "kinetic_energy_and_motion": "O 91%"}, {"frequency_cm-1": 392, "symmetry": "Au", "allowed_in": "neither Raman nor infrared", "gruneisen_parameter": 0.36, "slope_cm-1_per_GPa": 9.3, "kinetic_energy_and_motion": "O 87%; stretches Sn–O"}, {"frequency_cm-1": 410, "symmetry": "B2u", "allowed_in": "infrared", "gruneisen_parameter": 0.4, "slope_cm-1_per_GPa": 10.8, "kinetic_energy_and_motion": "O 89%; stretches Sn–O"}, {"frequency_cm-1": 412, "symmetry": "Ag", "allowed_in": "Raman", "gruneisen_parameter": 0.37, "slope_cm-1_per_GPa": 10.0, "kinetic_energy_and_motion": "O 90%; stretches Sn–O"}, {"frequency_cm-1": 422, "symmetry": "B2g", "allowed_in": "Raman", "gruneisen_parameter": 0.43, "slope_cm-1_per_GPa": 12.0, "kinetic_energy_and_motion": "O 88%; stretches Sn–O"}, {"frequency_cm-1": 436, "symmetry": "B3u", "allowed_in": "infrared", "gruneisen_parameter": 0.12, "slope_cm-1_per_GPa": 3.4, "kinetic_energy_and_motion": "O 88%; stretches Sn–O"}, {"frequency_cm-1": 450, "symmetry": "B3g", "allowed_in": "Raman", "gruneisen_parameter": 0.36, "slope_cm-1_per_GPa": 10.5, "kinetic_energy_and_motion": "O 95%; stretches Sn–O"}, {"frequency_cm-1": 468, "symmetry": "B1u", "allowed_in": "infrared", "gruneisen_parameter": 0.3, "slope_cm-1_per_GPa": 9.1, "kinetic_energy_and_motion": "O 97%; stretches Sn–O"}, {"frequency_cm-1": 477, "symmetry": "B2u", "allowed_in": "infrared", "gruneisen_parameter": -0.28, "slope_cm-1_per_GPa": -8.8, "kinetic_energy_and_motion": "O 88%; stretches Sn–O"}, {"frequency_cm-1": 482, "symmetry": "Au", "allowed_in": "neither Raman nor infrared", "gruneisen_parameter": 0.3, "slope_cm-1_per_GPa": 9.5, "kinetic_energy_and_motion": "O 91%; stretches Sn–O"}, {"frequency_cm-1": 496, "symmetry": "B1g", "allowed_in": "Raman", "gruneisen_parameter": 0.14, "slope_cm-1_per_GPa": 4.7, "kinetic_energy_and_motion": "O 90%; stretches Sn–O"}, {"frequency_cm-1": 496, "symmetry": "B3u", "allowed_in": "infrared", "gruneisen_parameter": 0.19, "slope_cm-1_per_GPa": 6.2, "kinetic_energy_and_motion": "O 95%; stretches Sn–O"}, {"frequency_cm-1": 516, "symmetry": "B2g", "allowed_in": "Raman", "gruneisen_parameter": 0.03, "slope_cm-1_per_GPa": 1.0, "kinetic_energy_and_motion": "O 96%; stretches Sn–O"}, {"frequency_cm-1": 520, "symmetry": "Au", "allowed_in": "neither Raman nor infrared", "gruneisen_parameter": 0.01, "slope_cm-1_per_GPa": 0.5, "kinetic_energy_and_motion": "O 96%; stretches Sn–O"}, {"frequency_cm-1": 527, "symmetry": "B3g", "allowed_in": "Raman", "gruneisen_parameter": 0.15, "slope_cm-1_per_GPa": 5.3, "kinetic_energy_and_motion": "O 97%; stretches Sn–O"}, {"frequency_cm-1": 533, "symmetry": "B1u", "allowed_in": "infrared", "gruneisen_parameter": 0.18, "slope_cm-1_per_GPa": 6.3, "kinetic_energy_and_motion": "O 97%; stretches Sn–O"}, {"frequency_cm-1": 544, "symmetry": "B1g", "allowed_in": "Raman", "gruneisen_parameter": 0.39, "slope_cm-1_per_GPa": 14.1, "kinetic_energy_and_motion": "O 95%; stretches Sn–O"}, {"frequency_cm-1": 560, "symmetry": "Ag", "allowed_in": "Raman", "gruneisen_parameter": 0.2, "slope_cm-1_per_GPa": 7.4, "kinetic_energy_and_motion": "O 90%; stretches Sn–O"}], "bulk_modulus_GPa": 15, "percent_change_of_axes_for_1_percent_of_volume": {"a": 0.04, "b": 0.76, "c": 0.2}}, "ground_state": {"method": "r²SCAN+rVV10", "program": "dft", "energy_above_hull_meV_per_atom": 139, "magnetic_order": "none"}, "notes_on_the_results": {"notes": ["The line at 11 cm⁻¹ would turn imaginary within the range of volume, so its slope holds only close to the relaxed crystal.", "The lowest frequency is too near zero to tell whether the crystal would distort, since for such a vibration a real one under 20 cm⁻¹ can't be told from an imaginary one.", "Its harmonic spectrum, by frozen waves, has a mode of 11i cm⁻¹ at q = (0, 1/2, 0), so the crystal may distort at 0 K, and all of this is for the undistorted structure."]}, "run_times": {"this_property": ["r²SCAN+rVV10 relaxation in a fixed cell, 6 runs (24 atoms, 72 k-points): from 13 s (1 step) to 40 s (4 steps) on 16 vCPUs (AMD EPYC), summing to 2.7 min.", "r²SCAN+rVV10 finite-difference Γ-point phonons with their ground state, 2 runs (24 atoms, 45 k-points): 3.0 to 3.1 min each on 16 vCPUs (AMD EPYC).", "r²SCAN+rVV10 finite-difference Γ-point phonons with their ground state (24 atoms, 45 k-points): 4.2 min on 16 vCPUs (AMD EPYC).", "Together these used 3.5 vCPU-hours."]}}